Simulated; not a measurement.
{"formula": "CaVF6", "space_group": "P-1", "property": "a calculation that gave no result", "of": {"calculation": "magnetocrystalline anisotropy", "settings": {"functional": "r2SCAN", "self-consistent": false}}, "method": {"name": "magnetocrystalline anisotropy, for the crystal as relaxed in r²SCAN+U (U = 1 eV on V)", "program": "dft"}, "notes": ["The remaining notes are on the crystal's structure and ground state.", "The crystal's structure is within 0.1 Å of space group R-3.", "In our tests on five chlorides and bromides, the gap in r²SCAN with a U was up to 1.5 eV too narrow. We have tested no fluoride, whose gap may be several eV too narrow.", "r²SCAN+U can choose the wrong magnetic order, or give one to a crystal that really has none.", "A U can give moments to a compound with one d electron that really has none, as it does the metal SrVO₃, and VO₂, whose ions really pair.", "With a U, an order of the d orbitals can distort a crystal far more than it really does."], "caution": "The crystal's structure or ground state is in some doubt; see the notes after the results.", "structure": {"cell": {"a": 5.362, "b": 5.362, "c": 5.699, "alpha": 62.13, "beta": 62.45, "gamma": 60.53}, "sites": [["Ca", "1a", 0, 0, 0], ["V", "1h", 0.5, 0.5, 0.5], ["F", "2i", 0.1669, 0.3909, 0.7204], ["F", "2i", 0.2789, 0.8379, 0.2733], ["F", "2i", 0.3843, 0.7168, 0.7278]], "relaxed_in": "r²SCAN+U (U = 1 eV on V)", "starting_structure": "a calculated one from the Materials Project"}, "ground_state": {"method": "r²SCAN+U", "program": "dft", "energy_above_hull_meV_per_atom": 0, "magnetic_order": "ferromagnetic", "kind_of_order_is_decided_in_this_method": false}, "notes_on_the_results": {"notes": ["The anisotropy is not settled, since second variation couldn't be solved, and self-consistent runs alone aren't made for an order of so low a symmetry. The finest k-mesh has 125 points, with a smearing of 0.05 eV.", "The remaining notes are on the crystal's structure and ground state.", "The crystal's relaxation began in space group R-3 with 8 atoms in the primitive cell, and didn't keep that symmetry.", "The magnetic order is undecided, since the lowest states are too close to rank with confidence.", "The gap depends on the order: in r²SCAN+U and on the same k-points, another state, with opposed spins and no net moment, has a gap that is 0.07 eV wider."]}, "run_times": {"this_calculation": ["r²SCAN single point with force-theorem magnetic anisotropy, stopped by an error (8 atoms, 100 k-points, spin-polarised): 19 s on 16 vCPUs (AMD EPYC).", "r²SCAN single point, 2 runs (8 atoms, spin-polarised): 31 s (5×5×5 k-mesh) and 32 s (100 k-points) on 4 vCPUs (AMD EPYC).", "pymatgen, Ewald sums of magnetic dipoles: 1 s on 4 vCPUs (AMD EPYC).", "Together these used 9.3 vCPU-minutes."]}}